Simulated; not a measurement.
{"formula": "Cu2MgSiS4", "space_group": "Pmn2_1", "property": "the gap in a hybrid made for molecules, with unscreened exchange at long range", "method": {"name": "a long-range corrected hybrid, starting from the crystal as relaxed in r²SCAN", "program": "dft", "settings": {"hybrid": "CAM-B3LYP"}, "run_in": "CAM-B3LYP", "as_run": ["The DFT code calculated the crystal as relaxed in r²SCAN, with no atom moved, in CAM-B3LYP, which has 19% exact exchange at short range and 65% at long range, with parameters fitted to molecules."], "in_general": "CAM-B3LYP (Yanai et al., 2004) and LC-ωPBE (Vydrov and Scuseria, 2006) lack a crystal's screening. Spin–orbit coupling and zero-point motion are left out. Allowing for those, in our tests CAM-B3LYP's gaps were 1 to 3 eV too wide in semiconductors and main-group oxides, and LC-ωPBE's 4 to 5, reaching 5 and 7 with partly filled d shells. CAM-B3LYP was within about 1 eV in alkali halides and alkaline-earth fluorides. The DFT code gives the levels and the moments. Our own scripts find the band edges, taking levels between the k-mesh's points from a like hybrid of shorter range."}, "notes": ["The DFT code calculated the crystal as relaxed in r²SCAN, with no atom moved, in CAM-B3LYP, which has 19% exact exchange at short range and 65% at long range, with parameters fitted to molecules."], "structure": {"cell": {"a": 7.543, "b": 6.406, "c": 6.17}, "sites": [["Cu", "4b", 0.2479, 0.1766, 0], ["Mg", "2a", 0, 0.3439, 0.4897], ["Si", "2a", 0, 0.678, 0.9919], ["S", "2a", 0, 0.3587, 0.889], ["S", "2a", 0, 0.6953, 0.3389], ["S", "4b", 0.2284, 0.8379, 0.8691]], "relaxed_in": "r²SCAN", "starting_structure": "a measured one from the Crystallography Open Database"}, "values": {"band_gap_by_CAM-B3LYP_in_eV": 5.97}, "notes_on_the_results": {"notes": ["Band gap (CAM-B3LYP): 5.97 eV, direct, at Γ. r²SCAN's own gap is 2.22 eV, and direct."]}, "run_times": {"this_calculation": ["CAM-B3LYP single point (16 atoms, 36 k-points): 73 s on 16 vCPUs (AMD EPYC).", "The DFT code, double-range-separated hybrid single point with band energies (16 atoms, 36 k-points, bands at 6 k-points): 3.0 min on 16 vCPUs (AMD EPYC).", "Together these used 67 vCPU-minutes."]}}